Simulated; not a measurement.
{"formula": "Ba3IrN3", "space_group": "P6_3/m", "property": "magnetic ground state among collinear orders", "method": {"name": "r²SCAN", "program": "dft", "known_error": "On metals with no moment on V to Ni or in an f shell in our tests, it told rightly whether a magnet has a net moment or is an antiferromagnet in 4 of 7, gave moments to 7 of 18 that have no magnetic order, and made weak magnets' moments several times too large. Its competing phases and elements may have used any of our builds. Put on one zero, their energies agreed within 0.13 meV per atom in nine of ten, but about one magnetic run in fifty ended in another state."}, "notes": ["The moments are spins alone, and a site's is that within a sphere whose radius is about 0.4 of its atom's shortest bond.", "The values with spin–orbit coupling rest on a further run, with no atom moved and the spins started along c. All the others leave it out.", "r²SCAN can give a metal moments that are too large, or that the real one lacks, and can choose the wrong order."], "caution": "Some of these results are doubtful; see the notes after them.", "values": {"magnetic_order": "antiferromagnetic", "kind_of_order_is_decided_in_this_method": true, "net_moment_μB_per_formula_unit": 0.0, "site_moments_μB": {"Ir": [0.18, -0.18], "N": [0.14, -0.14]}, "with_spin_orbit": {"sizes_of_spin_moments_μB": {"Ir": 0.17}}, "without_it_on_the_same_k_points": {"sizes_of_spin_moments_μB": {"Ir": 0.17}}, "list_of_orders": [{"order": "the ground state's order (spins opposed in all of the Ir–Ir pairs at 5.46 Å)", "energy_meV_per_magnetic_atom": -16.5}, {"order": "spins opposed in 2/3 of the Ir–Ir pairs at 5.46 Å", "energy_meV_per_magnetic_atom": -6.7}, {"order": "spins opposed in 1/3 of the Ir–Ir pairs at 5.46 Å", "energy_meV_per_magnetic_atom": -4.5}, {"order": "parallel spins", "energy_meV_per_magnetic_atom": 0}]}, "structure": {"cell": {"a": 8.127, "c": 5.585}, "sites": [["Ba", "6h", 0.3634, 0.1007, 0.25], ["Ir", "2c", "1/3", "2/3", 0.25], ["N", "6h", 0.1134, 0.6849, 0.25]], "relaxed_in": "r²SCAN", "starting_structure": "a calculated one from the Materials Project"}, "ground_state": {"method": "r²SCAN", "program": "dft", "energy_above_hull_meV_per_atom": 52}, "notes_on_the_results": {"notes": ["By their coarse meshes of k-points, the list's energies can be several meV off.", "Spins are opposed in all of the Ir–Ir pairs at 5.46 Å and in none at 5.58 Å. The spins form alternating (001) layers, 2.8 Å apart.", "This is the lowest state found from eight collinear starts. The list's distances and energies, per Ir, are from rougher runs with fewer k-points, on the structure relaxed from parallel spins. With the two compared states relaxed and with the full k-points, this state lies 21 meV per Ir below parallel spins. The list leaves out the state without moments, which lies at +12.3."]}}